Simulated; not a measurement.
{"formula": "Ba3Al3P5", "space_group": "R-3c", "property": "electronic permittivity and Born charges", "method": {"name": "HSE06 perturbation theory, with the ions held, on the structure from r²SCAN+rVV10", "program": "dft", "known_error": "In our tests of HSE06 on 19 crystals without moments, the electronic permittivity was typically 2% from the measured one, and at worst 35% too low."}, "notes": ["The indices and the reflectance, at normal incidence, hold well below the gap and above the vibrations, and the polarisability is by Clausius and Mossotti's relation. A single permittivity is a mean over directions, and the single index and the reflectance follow from the mean electronic permittivity. The principal indices are listed lowest first, and the birefringence is their spread.", "Tensors have x along a and y in the plane of a and b, and a Born tensor is that of the atom at its site's listed position, with a row for each direction of the field. An element's sites are numbered in the structure's order.", "The structure's stability wasn't tested in HSE06.", "The remaining notes are on the crystal's structure and ground state.", "The gap in r²SCAN+rVV10 is typically 20 to 30% too narrow, by our tests."], "caution": "Some of these results are doubtful; see the notes after them.", "values": {"electronic_permittivity": 7.0, "refractive_index": 2.65, "principal_refractive_indices": [2.635, 2.635, 2.668], "birefringence": 0.033, "reflectance_below_the_gap": 0.204, "electronic_polarisability_Å3_per_formula_unit": 47.3, "electronic_permittivity_tensor": [[6.94, 0, 0], [0, 6.94, 0], [0, 0, 7.12]], "born_charges_e": [{"site": "Ba1", "mean": 2.65, "tensor": [[2.94, 0, 0], [0, 2.94, 0], [0, 0, 2.08]]}, {"site": "Ba2", "mean": 3.07, "tensor": [[3.64, 0.1, 0], [-0.1, 3.64, 0], [0, 0, 1.95]]}, {"site": "Ba3", "mean": 2.7, "tensor": [[2.03, -0.67, 0.01], [-0.52, 2.99, 0.48], [0.06, 0.37, 3.07]]}, {"site": "Al1", "mean": 1.86, "tensor": [[1.3, 0, 0], [0, 2.5, -0.64], [0, -0.89, 1.78]]}, {"site": "Al2", "mean": 2.15, "tensor": [[1.77, -0.64, -0.04], [-0.97, 2.21, -0.16], [0.13, -0.55, 2.47]]}, {"site": "P1", "mean": -2.9, "tensor": [[-2.53, 0, 0], [0, -3.12, 0.89], [0, 0.92, -3.05]]}, {"site": "P2", "mean": -2.93, "tensor": [[-3.02, 0.17, 0.57], [0.1, -3.03, -0.02], [0.54, -0.27, -2.73]]}, {"site": "P3", "mean": -2.87, "tensor": [[-2.62, -0.36, -0.43], [-0.3, -2.82, -0.09], [-0.19, -0.15, -3.16]]}]}, "structure": {"cell": {"a": 14.593, "c": 29.032}, "sites": [["Ba", "6a", 0, 0, 0.25], ["Ba", "12c", 0, 0, 0.1006], ["Ba", "36f", 0.0231, 0.473, 0.3262], ["Al", "18e", 0.2704, 0, 0.25], ["Al", "36f", 0.0311, 0.4763, 0.0485], ["P", "18e", 0.6347, 0, 0.25], ["P", "36f", 0.0416, 0.2269, 0.9303], ["P", "36f", 0.0634, 0.2018, 0.3116]], "relaxed_in": "r²SCAN+rVV10", "starting_structure": "a measured one from the Crystallography Open Database"}, "ground_state": {"method": "r²SCAN+rVV10", "program": "dft", "energy_above_hull_meV_per_atom": 0, "magnetic_order": "none"}, "notes_on_the_results": {"notes": ["Those differ slightly, which adds to the error of any difference between the runs, and can by itself fail a check.", "The field's k-mesh was a little too coarse. So HSE06's response is corrected by two thirds of the change that r²SCAN shows from that mesh to a converged one, since HSE06's electronic permittivity changed by about that share in our tests. Uncorrected, the mean electronic permittivity is 6.79."]}, "run_times": {"this_property": ["HSE06 single point (66 atoms, 4 k-points): 79 s on 16 vCPUs (Intel Xeon).", "HSE06 DFPT permittivity and Born charges with their ground state (66 atoms, 4 k-points): 23 min on 32 vCPUs (Intel Xeon).", "r²SCAN DFPT permittivity and Born charges with their ground state (66 atoms, 4 k-points): 8.9 min on 16 vCPUs (Intel Xeon).", "r²SCAN DFPT permittivity and Born charges with their ground state (66 atoms, 16 k-points, further k-points of its own for the field's response): 3.8 min on 16 vCPUs (Intel Xeon).", "Together these used 16 vCPU-hours."]}}